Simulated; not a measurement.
{"material": "amorphous SiO₂/largely crystalline HfO₂ with an oxide layer of 75% Ba and 25% Ta", "family": "dipole layers between amorphous silica and largely crystalline hafnia", "design": {"dopant": "Ta", "codopant": "Ba", "share": 75}, "added_cations_1e14_per_cm2": {"Ba": 5.44, "Ta": 1.81}, "method": "Learned potentials made this structure. NEP89 quenched the two films, and PET-MAD relaxed them, and then, with every mass set to 25 u, melted the middle of the stack at 5000 K, held it at 3200 K for 4.5 ps, cooled it to 1400 K in 9 ps and then to 100 K, and relaxed it. r²SCAN at 500 eV (PAW, Γ point, dipole correction) then relaxed it for up to 12 steps, towards 0.12 eV/Å. Atoms tagged 0 stayed where the potentials put them, and those tagged 2 moved as one body. The undoped stacks' and crystalline oxides' values were calculated beforehand in the DFT code, with the same PAW files. A threshold shift is the vacuum step of a blank, which is the same stack with a layer of HfO₂, less this stack's.", "check_against_measurements": "This method missed its check: for six elements, differences between mean shifts were 0.32 V off, where 0.25 was allowed and predicting no change gives 0.44. That supports a large change's direction, and not its size. The other quantities are unchecked. No measured shift was compared for Ba.", "limits": "There is no silicon channel, gate metal or fixed charge, and the layer was put at the interface by hand. The potentials have no explicit long-range electrostatics. PET-MAD's energies favour large dipoles more than r²SCAN's do, so it probably exaggerates differences between layers. The slab's free faces can set its gap. The melt's height is fixed by an assumed volume for each oxide, which the added thickness mostly repeats.", "note": "This is one small glass. Its step scatters from glass to glass by 0.6 to 1.2 V, depending on the layer, so only the mean of many is a prediction. A state's shares are as the DFT code divides it among the atoms, and another division would give other shares.", "zero_of_the_shifts": "The blank only adds HfO₂ to HfO₂, which should shift nothing, yet its vacuum step lies 0.26 ± 0.05 V from that of the stack with no layer, for an unknown cause. So the zero of these shifts is unsure by about that much, and those from the blank were mostly more negative than the measured ones.", "threshold_shift_of_all_cells_V": {"mean": -1.09, "standard_error": 0.079, "cells": 127, "mean_from_the_stack_with_no_layer": -0.825}, "r2SCAN": {"vacuum_step_hafnia_less_silica_eV": 1.324, "slab_gap_eV": 2.626, "highest_filled_state_shares": {"O": 0.95, "Si": 0.0, "Hf": 0.05, "Ba": 0.0, "Ta": 0.0}, "lowest_empty_state_shares": {"O": 0.48, "Si": 0.07, "Hf": 0.0, "Ba": 0.06, "Ta": 0.39}, "threshold_shift_V": -2.614, "largest_force_left_eV_per_angstrom": 0.103, "dopants": {"Ba": {"effective_coordination_number": 5.21, "oxygen_bond_angstrom": 2.682, "share_of_its_oxygens_on_Si": 0.63, "share_of_its_oxygens_on_Hf": 0.4}, "Ta": {"effective_coordination_number": 4.14, "oxygen_bond_angstrom": 1.877, "share_of_its_oxygens_on_Si": 0.67, "share_of_its_oxygens_on_Hf": 0.0}}, "Si_O_Si_bridges": 41, "oxygens_on_one_Si": 15, "O_O_bonds": 0}, "structure_from_the_learned_potentials": {"cell_angstrom": [10.5, 10.5, 30.0], "elements": "O O O Si O Si Si Si Si O O O Si O O Si O O Si O Si O O Si O Si O Si O Si O O O O O Si O O Si O Si O O O O O O Si O O O O O O O Si O Si Si Si Si O Si O O O O O Si O O O O Hf O Hf Hf O O O O O O O O O Hf Hf O O O Hf O Hf O O O O Hf O Hf O O O Hf O Hf Hf O O O O Hf Hf Hf O Hf Hf O Hf O O O Hf Hf Hf O O O Hf O Hf O O O O O O O O Hf O O O O O Ba Ba O O O O O O Ba Ta Ba Ba O Ta O O Ba", "tags": "1010011110010111110000110000100011111101010100100001000111101011010101002212212212222111212111222221221121112122122111121111221212211121211112221111111111111111111", "positions_angstrom": [[10.317, 7.997, 12.069], [8.64, 5.703, 7.704], [2.002, 9.686, 9.386], [5.654, 4.928, 6.894], [6.681, 10.021, 9.003], [6.584, 1.122, 9.206], [0.912, 6.816, 11.978], [4.517, 8.807, 12.022], [1.039, 4.483, 9.186], [6.353, 4.644, 8.34], [8.553, 8.902, 7.586], [0.024, 5.45, 12.001], [1.719, 0.686, 8.685], [3.343, 1.762, 16.965], [8.161, 9.526, 12.846], [7.247, 3.197, 16.65], [5.625, 1.532, 10.438], [1.208, 3.266, 13.284], [2.967, 1.622, 6.116], [2.766, 3.223, 5.805], [8.082, 9.222, 9.083], [2.188, 3.916, 8.174], [4.43, 3.148, 15.036], [0.594, 3.9, 11.997], [8.873, 7.211, 5.557], [7.969, 4.474, 8.551], [9.904, 9.843, 5.545], [2.728, 4.519, 6.758], [7.147, 3.137, 14.994], [0.227, 0.651, 6.086], [0.451, 7.987, 6.926], [4.494, 1.259, 5.622], [8.113, 4.506, 17.081], [9.186, 9.677, 10.188], [8.118, 4.239, 10.125], [2.7, 8.243, 9.644], [1.428, 1.602, 9.919], [5.874, 2.327, 12.911], [8.563, 2.838, 6.163], [4.087, 8.534, 10.461], [8.208, 5.837, 6.133], [8.091, 1.671, 9.731], [2.876, 1.287, 7.71], [3.559, 1.517, 12.082], [8.455, 3.114, 7.777], [5.592, 3.574, 6.029], [1.631, 4.247, 10.695], [9.53, 8.482, 6.372], [0.432, 0.506, 7.701], [6.58, 5.996, 6.086], [1.726, 0.815, 5.424], [5.099, 7.504, 12.786], [4.114, 5.325, 7.02], [0.811, 6.047, 8.712], [7.326, 1.817, 5.748], [4.128, 3.222, 16.948], [5.466, 10.119, 12.175], [5.102, 1.209, 11.986], [5.96, 6.095, 12.431], [1.43, 6.865, 7.46], [5.783, 3.416, 14.159], [1.761, 5.754, 6.309], [9.092, 2.917, 10.124], [10.254, 3.547, 9.121], [8.563, 4.352, 5.477], [7.498, 6.706, 12.425], [5.712, 1.647, 7.861], [5.375, 5.439, 11.142], [5.797, 2.002, 6.29], [7.823, 1.732, 17.077], [2.737, 7.598, 8.091], [9.898, 2.016, 5.782], [8.231, 3.031, 22.763], [9.705, 10.03, 24.148], [1.639, 1.289, 20.801], [9.706, 3.03, 24.148], [1.867, 8.28, 23.044], [6.853, 8.268, 20.85], [0.501, 4.778, 24.515], [2.98, 6.53, 22.76], [5.715, 3.674, 17.013], [5.702, 6.532, 22.566], [8.56, 1.281, 24.576], [3.308, 4.78, 24.574], [8.229, 6.533, 22.764], [6.943, 3.048, 19.152], [5.481, 3.035, 20.479], [2.914, 8.306, 19.3], [0.5, 8.281, 24.518], [6.839, 6.476, 18.955], [5.7, 10.03, 22.567], [5.495, 10.032, 20.429], [4.137, 6.641, 18.829], [0.212, 6.532, 20.4], [0.454, 3.029, 22.56], [5.749, 1.28, 24.523], [2.983, 3.03, 22.759], [8.56, 8.282, 24.576], [4.454, 3.029, 24.15], [4.36, 4.81, 20.651], [7.118, 1.281, 23.052], [3.307, 1.281, 24.573], [1.607, 6.504, 18.861], [1.626, 10.009, 18.863], [7.119, 4.781, 23.05], [1.07, 9.524, 14.798], [5.501, 6.571, 20.468], [0.209, 10.049, 20.324], [0.451, 10.029, 22.561], [6.859, 4.831, 20.949], [0.452, 6.531, 22.561], [8.561, 4.783, 24.575], [8.1, 8.296, 18.991], [7.116, 8.282, 23.053], [1.87, 4.778, 23.044], [9.601, 1.264, 20.626], [2.945, 4.845, 19.198], [2.932, 1.234, 19.059], [9.453, 3.108, 18.877], [4.451, 10.03, 24.151], [4.31, 8.293, 20.757], [9.358, 10.103, 18.66], [1.645, 4.806, 20.876], [8.156, 4.781, 19.296], [1.868, 1.281, 23.044], [9.705, 6.531, 24.147], [9.409, 6.396, 18.775], [5.749, 4.78, 24.52], [1.621, 3.131, 18.89], [4.452, 6.529, 24.15], [5.704, 3.029, 22.566], [8.125, 1.296, 19.192], [9.614, 4.797, 20.748], [4.093, 9.954, 18.855], [3.307, 8.28, 24.572], [6.882, 10.075, 18.986], [0.5, 1.281, 24.515], [6.85, 1.26, 20.925], [7.592, 7.893, 9.942], [1.628, 8.27, 20.875], [0.279, 3.029, 20.427], [2.979, 10.03, 22.76], [8.229, 10.031, 22.763], [5.748, 8.28, 24.525], [5.828, 5.018, 13.705], [3.152, 4.542, 17.045], [0.252, 4.71, 17.017], [0.539, 0.209, 11.716], [1.735, 6.773, 13.391], [9.868, 2.829, 11.539], [7.789, 8.206, 17.024], [4.167, 3.082, 18.817], [3.178, 9.236, 12.914], [4.335, 1.293, 20.558], [2.589, 1.524, 14.469], [2.353, 8.303, 14.362], [4.139, 3.665, 10.181], [5.763, 6.564, 16.576], [3.431, 7.947, 15.743], [8.44, 8.204, 11.687], [1.884, 7.29, 10.737], [9.624, 8.298, 20.482], [8.773, 10.057, 15.91]]}, "structure_after_r2SCAN": {"cell_angstrom": [10.5, 10.5, 30.0], "elements": "O O O Si O Si Si Si Si O O O Si O O Si O O Si O Si O O Si O Si O Si O Si O O O O O Si O O Si O Si O O O O O O Si O O O O O O O Si O Si Si Si Si O Si O O O O O Si O O O O Hf O Hf Hf O O O O O O O O O Hf Hf O O O Hf O Hf O O O O Hf O Hf O O O Hf O Hf Hf O O O O Hf Hf Hf O Hf Hf O Hf O O O Hf Hf Hf O O O Hf O Hf O O O O O O O O Hf O O O O O Ba Ba O O O O O O Ba Ta Ba Ba O Ta O O Ba", "tags": "1010011110010111110000110000100011111101010100100001000111101011010101002212212212222111212111222221221121112122122111121111221212211121211112221111111111111111111", "positions_angstrom": [[10.459, 8.146, 12.049], [8.64, 5.703, 7.704], [2.002, 9.694, 9.377], [5.654, 4.928, 6.894], [6.681, 10.021, 9.003], [6.561, 1.129, 9.204], [1.011, 6.922, 12.014], [4.586, 8.889, 11.877], [1.042, 4.476, 9.192], [6.353, 4.644, 8.34], [8.553, 8.902, 7.586], [0.083, 5.582, 12.016], [1.719, 0.686, 8.685], [3.962, 2.068, 16.677], [8.351, 9.782, 12.767], [7.844, 3.583, 16.166], [5.489, 1.538, 10.324], [1.248, 3.441, 13.324], [2.967, 1.622, 6.116], [2.766, 3.223, 5.805], [8.082, 9.222, 9.083], [2.188, 3.916, 8.174], [4.863, 3.221, 14.745], [0.601, 4.017, 12.028], [8.873, 7.211, 5.557], [7.969, 4.474, 8.551], [9.904, 9.843, 5.545], [2.728, 4.519, 6.758], [7.635, 3.369, 14.504], [0.227, 0.651, 6.086], [0.451, 7.987, 6.926], [4.494, 1.259, 5.622], [8.716, 4.903, 16.511], [9.217, 9.747, 10.13], [8.13, 4.276, 10.127], [2.743, 8.272, 9.62], [1.458, 1.623, 9.91], [6.145, 2.425, 12.606], [8.563, 2.838, 6.163], [4.181, 8.598, 10.314], [8.208, 5.837, 6.133], [8.041, 1.72, 9.79], [2.876, 1.287, 7.71], [3.666, 1.645, 12.202], [8.455, 3.114, 7.777], [5.592, 3.574, 6.029], [1.63, 4.282, 10.705], [9.53, 8.482, 6.372], [0.432, 0.506, 7.701], [6.58, 5.996, 6.086], [1.726, 0.815, 5.424], [5.159, 7.6, 12.659], [4.114, 5.325, 7.02], [0.811, 6.047, 8.712], [7.326, 1.817, 5.748], [4.727, 3.549, 16.563], [5.544, 10.188, 12.088], [5.179, 1.285, 11.934], [6.116, 6.284, 12.219], [1.43, 6.865, 7.46], [6.165, 3.54, 13.844], [1.761, 5.754, 6.309], [9.084, 2.945, 10.18], [10.252, 3.539, 9.151], [8.563, 4.352, 5.477], [7.613, 6.957, 12.417], [5.712, 1.647, 7.861], [5.58, 5.741, 10.852], [5.797, 2.002, 6.29], [8.448, 2.143, 16.602], [2.737, 7.598, 8.091], [9.898, 2.016, 5.782], [8.929, 3.444, 22.274], [10.403, 10.443, 23.658], [2.301, 1.692, 20.35], [10.405, 3.443, 23.658], [2.566, 8.693, 22.555], [7.539, 8.677, 20.332], [1.199, 5.191, 24.026], [3.679, 6.943, 22.271], [6.306, 4.073, 16.488], [6.4, 6.945, 22.077], [9.258, 1.694, 24.087], [4.006, 5.193, 24.085], [8.927, 6.946, 22.275], [7.59, 3.466, 18.618], [6.174, 3.448, 20.007], [3.595, 8.701, 18.814], [1.198, 8.694, 24.029], [7.5, 6.844, 18.476], [6.398, 10.444, 22.077], [6.189, 10.429, 19.947], [4.805, 7.025, 18.335], [0.891, 6.934, 19.918], [1.152, 3.442, 22.07], [6.447, 1.693, 24.034], [3.681, 3.444, 22.27], [9.258, 8.696, 24.087], [5.152, 3.442, 23.661], [5.03, 5.212, 20.178], [7.816, 1.695, 22.562], [4.005, 1.694, 24.084], [2.266, 6.892, 18.361], [2.295, 10.418, 18.394], [7.817, 5.194, 22.561], [1.232, 9.85, 14.539], [6.166, 6.962, 19.994], [0.872, 10.439, 19.847], [1.15, 10.442, 22.072], [7.543, 5.22, 20.455], [1.15, 6.944, 22.072], [9.259, 5.196, 24.086], [8.768, 8.683, 18.528], [7.814, 8.695, 22.564], [2.568, 5.192, 22.555], [10.28, 1.672, 20.121], [3.598, 5.247, 18.744], [3.6, 1.605, 18.706], [10.116, 3.522, 18.365], [5.15, 10.443, 23.662], [4.991, 8.681, 20.263], [10.012, 10.486, 18.172], [2.317, 5.227, 20.39], [8.819, 5.179, 18.81], [2.567, 1.694, 22.554], [10.403, 6.944, 23.658], [10.073, 6.793, 18.275], [6.447, 5.193, 24.031], [2.279, 3.534, 18.436], [5.15, 6.942, 23.661], [6.402, 3.443, 22.076], [8.798, 1.699, 18.709], [10.279, 5.2, 20.253], [4.769, 10.359, 18.41], [4.005, 8.693, 24.083], [7.542, 10.487, 18.46], [1.198, 1.694, 24.026], [7.55, 1.676, 20.414], [7.655, 7.917, 9.963], [2.301, 8.67, 20.373], [0.935, 3.437, 19.95], [3.678, 10.444, 22.271], [8.927, 10.444, 22.274], [6.446, 8.693, 24.036], [6.011, 5.112, 13.364], [3.747, 4.871, 16.57], [0.89, 5.141, 16.541], [0.734, 0.359, 11.83], [1.81, 6.902, 13.442], [9.884, 2.924, 11.589], [8.373, 8.529, 16.562], [4.84, 3.492, 18.359], [3.193, 9.302, 12.655], [5.035, 1.701, 20.134], [2.725, 1.776, 14.617], [2.476, 8.543, 14.248], [4.222, 3.855, 10.343], [6.383, 6.89, 16.166], [3.654, 8.409, 15.563], [8.594, 8.413, 11.654], [1.992, 7.301, 10.743], [10.293, 8.688, 19.995], [9.077, 10.453, 15.451]]}, "run_times": ["melt and quench of 2 cells with the learned potential PET-MAD, 64 runs (163 atoms): 2,052 to 5,131 s each on 4 vCPUs (AMD EPYC, Intel Xeon).", "r²SCAN relaxation, 128 runs (163 atoms): 124 to 1,197 s each on 16 vCPUs (AMD EPYC, Intel Xeon).", "HSE06 single point, 4 runs (163 atoms): 412 to 1,347 s each on 16 vCPUs (AMD EPYC, Intel Xeon)."]}